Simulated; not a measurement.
{"formula": "Ti4Co2In5", "space_group": "P2/m", "property": "magnetic ground state among collinear orders", "method": {"name": "r²SCAN", "program": "dft", "known_error": "On metals of V to Ni other than oxides and halides in our tests, it told rightly whether a magnet has a net moment or is an antiferromagnet in 82 of 96, made strong magnets' net moments 14% too large on average, and gave moments to 13 of 22 that have no magnetic order. Its competing phases and elements may have used any of our builds. Put on one zero, their energies agreed within 0.13 meV per atom in nine of ten, but about one magnetic run in fifty ended in another state."}, "notes": ["The moments are spins alone, and a site's is that within a sphere whose radius is about 0.4 of its atom's shortest bond.", "A label such as Ti1 counts that element's sites, in the structure's order.", "r²SCAN puts the magnetic metals Cr, Fe and Co too low in energy beside many of their compounds, so one that has been made can seem unstable, most of all where that element is among its competing phases.", "Plain r²SCAN's moments in the antiferromagnetic metals that we tested were about right where the measured ones are large, but 1 to 2 μB too high where those are about 2 μB or less. Plain r²SCAN also gives moments, small or large, to many metals that have no magnetic order."], "caution": "Some of these results are doubtful; see the notes after them.", "structure": {"cell": {"a": 7.306, "b": 3.067, "c": 8.845, "beta": 95.15}, "sites": [["Ti", "2m", 0.3092, 0, 0.1609], ["Ti", "2m", 0.3074, 0, 0.563], ["Co", "2n", 0.4214, 0.5, 0.3671], ["In", "1b", 0, 0.5, 0], ["In", "2n", 0.038, 0.5, 0.3369], ["In", "2n", 0.3505, 0.5, 0.8608]], "relaxed_in": "r²SCAN", "starting_structure": "a calculated one, made by putting other elements into a structure from the Materials Project or the Crystallography Open Database and relaxing it with the learned potential PET-OMat"}, "values": {"magnetic_order": "antiferromagnetic", "kind_of_order_is_decided_in_this_method": true, "net_moment_μB_per_formula_unit": 0.0, "site_moments_μB": {"Ti1": [0.21, -0.21], "Co": [0.99, -0.99]}, "list_of_orders": [{"order": "the ground state's order (spins opposed in all of the Co–Co pairs at 2.53 Å, all at 6.69 Å and all at 6.77 Å)", "energy_meV_per_magnetic_atom": -22}, {"order": "spins opposed in all of the Co–Co pairs at 2.53 Å, all at 6.69 Å and none at 6.77 Å", "energy_meV_per_magnetic_atom": -21}, {"order": "spins opposed in all of the Co–Co pairs at 2.53 Å, none at 6.69 Å and none at 6.77 Å", "energy_meV_per_magnetic_atom": -20}, {"order": "spins opposed in all of the Co–Co pairs at 2.53 Å, none at 6.69 Å and all at 6.77 Å", "energy_meV_per_magnetic_atom": -20}, {"order": "parallel spins", "energy_meV_per_magnetic_atom": 0}]}, "ground_state": {"method": "r²SCAN", "program": "dft", "energy_above_hull_meV_per_atom": 15}, "notes_on_the_results": {"notes": ["By their coarse meshes of k-points, the list's energies can be several meV off.", "Spins are opposed in all of the Co–Co pairs at 2.52 Å and in none at 3.07 Å. The spins form alternating (001) layers, 2.3 to 6.5 Å apart.", "This is the lowest state found from 17 collinear starts. The list's distances and energies, per Co, are from rougher runs with fewer k-points, on the structure relaxed from parallel spins. With the two compared states relaxed and with the full k-points, this state lies 23 meV per Co below parallel spins. The list leaves out further states, from −1.7 up."]}}